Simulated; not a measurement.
{"molecule": "HF", "what": "The cross section and rate for the ionisation of hydrogen fluoride by electrons, with its polarisability, in the gas", "formula": "HF", "about": "Each species is calculated as one molecule in vacuum, in its lowest form found. Molecules are chosen to fill series, and some have never been made.", "series": ["The ions of MH, in the gas"], "method": {"structure": "The lowest form found of the neutral, a singlet, from starts that the learned potential OrbMol-v2 proposed. It was relaxed in ωB97X-D3(BJ), in PySCF.", "cross_section": "The binary-encounter-Bethe (BEB) model of Kim and Rudd (Phys. Rev. A 50, 3954), a formula with no fitted constant, on the binding and kinetic energies of Hartree–Fock orbitals from PySCF 2.15.1. Those are in def2-TZVP. The level with the largest share (100%) of the orbital that ωB97X-D3(BJ)'s ion lacks is moved to ωB97M-V's vertical ionisation energy, as is any that lies above that, and the others keep Hartree–Fock's energies, which are often too deep. The rates depend strongly on those levels, so they're rougher than the peak. It's the total over all the ions that a collision gives, but leaves out excitation followed by autoionisation. Orbitals of like energies are listed together.", "on_G₀W₀'s_levels": "The same sum, on ωB97X-D3(BJ)'s orbitals in that basis, with their binding energies from PySCF's G₀W₀ (density-fitted, by analytic continuation), and with no level moved. Each estimates a band of the photoelectron spectrum, without spin–orbit coupling, though beyond about 20 eV a real band often breaks up into satellites. Levels that DFT puts deeper than 40 eV only keep DFT's energies, and are marked so. A level's make-up is Löwdin's, in the free atoms' orbitals.", "dipole_and_polarisability": "ωB97M-V without its VV10 term, in PySCF, with all electrons in x2c-TZVPPall and diffuse functions. The polarisability is the electronic part alone, from the dipole in small static fields."}, "checks_against_measurements": ["On 13 measured peak cross sections of main-group molecules (etchants, CO2 and halides of Si, Ga, Ge and Sn), BEB on Hartree–Fock's levels is off by a mean of 1.54 Å² (20.6%), and it misses the limits that were set beforehand (20% in values, 50% in their differences, and 85% of those with the right sign). Its mean signed error is -9.8%, and its largest is 3.71 Å². Its differences between related molecules are 38% off, and 10 of the 11 that are clearly not zero have the right sign. On those 13, BEB on G₀W₀'s levels is off by 22.7%, and misses the limits too. On 7 more (alcohols, oxides of nitrogen and C2H2), which are too few to judge, the two are off by 12.5% and 20.6%, or 16.1% and 19.5% with a rough value for SiMe4.", "The rates, and the cross sections away from the peak, aren't checked.", "On 240 measured photoelectron bands up to 20 eV, of 50 small closed-shell molecules with no metal (matched in order), G₀W₀ is off by a mean of 0.24 eV (1.6%) and at most 1.0 eV, which passes the limit of 3% that was set beforehand. On 58 measured first bands of closed shells, many with heavy atoms, G₀W₀ is off by a mean of 0.15 eV (1.3%) and at most 0.5 eV, which passes the limit of 3% that was set beforehand. Radicals' aren't checked.", "On 16 measured polarisabilities (of hydrides, halides, three metallocenes and OsO4), ωB97M-V is off by a mean of 0.31 Å³ (3.6%), which passes the limit of 6% that was set beforehand, as do its trends. It had no case like this one, so this counts as unchecked."], "vertical_ionisation_energy_eV": {"ωB97M-V": 16.1, "PBE0-D3(BJ)": 16.06, "r²SCAN-D4": 16.06, "B2GP-PLYP-D3(BJ)": 16.13, "CCSD(T)": 16.17}, "Hartree–Fock_orbitals_[binding_eV,kinetic_eV,electrons]": [[17.6, 85.6, 4, "moved to the ionisation energy"], [20.8, 73.9, 2], [43.4, 102.3, 2], [715.4, 1013.4, 2]], "BEB_cross_section_Å²": {"20 eV": 0.181, "30 eV": 0.702, "50 eV": 1.28, "70 eV": 1.54, "100 eV": 1.67, "200 eV": 1.56, "500 eV": 1.04, "1000 eV": 0.664}, "its_peak": {"eV": 116, "Å²": 1.69}, "BEB_rate_coefficient_for_Maxwellian_electrons_m³_per_s": {"kT = 2 eV": {"value": 2.9e-18, "with_the_methods'_highest_and_lowest_ionisation_energies": [2.8e-18, 2.9e-18]}, "kT = 3 eV": {"value": 5.8e-17, "with_the_methods'_highest_and_lowest_ionisation_energies": [5.6e-17, 5.9e-17]}, "kT = 5 eV": {"value": 7.5e-16, "with_the_methods'_highest_and_lowest_ionisation_energies": [7.4e-16, 7.6e-16]}, "kT = 10 eV": {"value": 6.5e-15, "with_the_methods'_highest_and_lowest_ionisation_energies": [6.5e-15, 6.6e-15]}}, "on_G₀W₀'s_levels": {"G₀W₀_levels_[binding_eV,kinetic_eV,electrons,make-up]": [[16.0, 86.0, 4, "100% F 2p"], [19.9, 76.3, 2, "79% F 2p"], [38.7, 102.1, 2, "83% F 2s"], [673.5, 1012.9, 2, "100% F 1s", "DFT's"]], "BEB_cross_section_Å²": {"20 eV": 0.187, "30 eV": 0.728, "50 eV": 1.33, "70 eV": 1.6, "100 eV": 1.73, "200 eV": 1.6, "500 eV": 1.07, "1000 eV": 0.684}, "its_peak": {"eV": 116, "Å²": 1.74}, "BEB_rate_coefficient_for_Maxwellian_electrons_m³_per_s": {"kT = 2 eV": 3e-18, "kT = 3 eV": 6.1e-17, "kT = 5 eV": 7.9e-16, "kT = 10 eV": 6.8e-15}, "agreement": "Its first level, at 16.04 eV, is within 1% of ωB97M-V's vertical ionisation energy. Its peak is 3% above that on Hartree–Fock's levels, and its rate at kT = 3 eV is 5% above theirs."}, "in_ωB97M-V": {"dipole_moment_D": 1.83, "mean_polarisability_Å³": 0.794}, "atoms_in_ωB97X-D3(BJ)_Å": "F 0.000 0.000 0.000; H -0.915 -0.108 0.044", "run_times": ["ωB97X-D3(BJ) relaxations of a neutral species, with its vibrations, and its single points in four functionals and with spin–orbit coupling, and its ions at that structure, its Hartree–Fock orbitals and its dipole in small fields, in PySCF (2 atoms): 12 s on 4 vCPUs (AMD EPYC).", "ωB97X-D3(BJ) single points of a neutral and its cation, with the neutral's Hartree–Fock orbitals and G0W0 levels, in PySCF (2 atoms): 6 s on 4 vCPUs (AMD EPYC)."]}